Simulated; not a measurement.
{"formula": "PdF4", "space_group": "Fdd2", "property": "infrared spectrum", "method": {"name": "r²SCAN, from the harmonic vibrations at Γ and the Born charges", "program": "dft", "known_error": "In our tests of r²SCAN on 200 measured infrared and Raman lines of 41 crystals, half of the frequencies were within 1.6% and nine in ten within 7%, soft ones worst, but no intensity was compared with a measurement."}, "notes": ["By symmetry, the optical modes are 7A2, seen in Raman spectra alone; and 6A1 + 7B1 + 7B2, seen in both Raman and infrared spectra.", "Only a few kinds of bond are examined in naming a mode's motion, so it may also stretch others.", "The lines are at their harmonic, transverse frequencies. Stability away from Γ wasn't calculated. Intensities are areas, averaged over directions and for a mole of the formula as it's written. A relative one has the largest as 100, and is null where symmetry forbids the line. Brackets give the direction of the field that is absorbed. Only the main shares of the kinetic energy are given.", "The remaining notes are on the crystal's structure and ground state.", "In our tests on compounds of Rh, Ir, Pd, Pt or Au with oxygen or a halogen, the gap in r²SCAN was typically 30 to 50% narrower than HSE06's, which may itself be too wide."], "caution": "Some of these results are doubtful; see the notes after them.", "structure": {"cell": {"a": 9.16, "b": 9.426, "c": 5.794}, "sites": [["Pd", "8a", 0, 0, 0], ["F", "16b", 0.1132, 0.0895, 0.7807], ["F", "16b", 0.1144, 0.0915, 0.2589]], "relaxed_in": "r²SCAN", "starting_structure": "a measured one from the Crystallography Open Database"}, "values": {"infrared_active_lines": 20, "strongest_line_cm-1": 542, "its_intensity_km_per_mol": 308, "total_intensity_km_per_mol": 900, "highest_polar_longitudinal_frequency_cm-1": 687, "lines": [{"frequency_cm-1": 64, "symmetry": "A1 (∥ c)", "relative_intensity": 0, "raman_active": true, "kinetic_energy": "F 100%"}, {"frequency_cm-1": 137, "symmetry": "B2 (∥ b)", "relative_intensity": 0, "raman_active": true, "kinetic_energy": "F 75%, Pd 25%"}, {"frequency_cm-1": 142, "symmetry": "B1 (∥ a)", "relative_intensity": 0, "raman_active": true, "kinetic_energy": "F 82%, Pd 18%"}, {"frequency_cm-1": 147, "symmetry": "B2 (∥ b)", "relative_intensity": 0, "raman_active": true, "kinetic_energy": "F 94%"}, {"frequency_cm-1": 149, "symmetry": "B1 (∥ a)", "relative_intensity": 0, "raman_active": true, "kinetic_energy": "F 82%, Pd 18%"}, {"frequency_cm-1": 169, "symmetry": "A2", "relative_intensity": null, "raman_active": true, "kinetic_energy": "Pd 68%, F 32%"}, {"frequency_cm-1": 193, "symmetry": "A1 (∥ c)", "relative_intensity": 1, "raman_active": true, "kinetic_energy": "F 95%"}, {"frequency_cm-1": 200, "symmetry": "A2", "relative_intensity": null, "raman_active": true, "kinetic_energy": "F 100%"}, {"frequency_cm-1": 212, "symmetry": "A1 (∥ c)", "relative_intensity": 0, "raman_active": true, "kinetic_energy": "F 99%"}, {"frequency_cm-1": 241, "symmetry": "B2 (∥ b)", "relative_intensity": 1, "raman_active": true, "kinetic_energy": "F 81%, Pd 19%"}, {"frequency_cm-1": 248, "symmetry": "A2", "relative_intensity": null, "raman_active": true, "kinetic_energy": "F 100%"}, {"frequency_cm-1": 259, "symmetry": "B1 (∥ a)", "relative_intensity": 1, "raman_active": true, "kinetic_energy": "F 84%, Pd 16%"}, {"frequency_cm-1": 282, "symmetry": "A2", "relative_intensity": null, "raman_active": true, "kinetic_energy": "F 89%"}, {"frequency_cm-1": 284, "symmetry": "B2 (∥ b)", "relative_intensity": 1, "raman_active": true, "kinetic_energy": "F 60%, Pd 40%"}, {"frequency_cm-1": 297, "symmetry": "B1 (∥ a)", "relative_intensity": 0, "raman_active": true, "kinetic_energy": "F 60%, Pd 40%"}, {"frequency_cm-1": 369, "symmetry": "B1 (∥ a)", "relative_intensity": 3, "raman_active": true, "kinetic_energy": "F 90%"}, {"frequency_cm-1": 379, "symmetry": "B2 (∥ b)", "relative_intensity": 3, "raman_active": true, "kinetic_energy": "F 90%", "motion": "stretches Pd–F"}, {"frequency_cm-1": 399, "symmetry": "A2", "relative_intensity": null, "raman_active": true, "kinetic_energy": "F 98%"}, {"frequency_cm-1": 441, "symmetry": "A1 (∥ c)", "relative_intensity": 5, "raman_active": true, "kinetic_energy": "F 85%"}, {"frequency_cm-1": 536, "symmetry": "A1 (∥ c)", "relative_intensity": 7, "raman_active": true, "kinetic_energy": "F 98%", "motion": "stretches Pd–F"}, {"frequency_cm-1": 539, "symmetry": "B1 (∥ a)", "relative_intensity": 93, "raman_active": true, "kinetic_energy": "F 79%, Pd 21%", "motion": "stretches Pd–F"}, {"frequency_cm-1": 542, "symmetry": "B2 (∥ b)", "relative_intensity": 100, "raman_active": true, "kinetic_energy": "F 77%, Pd 23%", "motion": "stretches Pd–F"}, {"frequency_cm-1": 543, "symmetry": "A2", "relative_intensity": null, "raman_active": true, "kinetic_energy": "F 99%", "motion": "stretches Pd–F"}, {"frequency_cm-1": 650, "symmetry": "A2", "relative_intensity": null, "raman_active": true, "kinetic_energy": "F 83%, Pd 17%", "motion": "stretches Pd–F"}, {"frequency_cm-1": 662, "symmetry": "B1 (∥ a)", "relative_intensity": 25, "raman_active": true, "kinetic_energy": "F 82%, Pd 18%", "motion": "stretches Pd–F"}, {"frequency_cm-1": 662, "symmetry": "B2 (∥ b)", "relative_intensity": 20, "raman_active": true, "kinetic_energy": "F 81%, Pd 19%", "motion": "stretches Pd–F"}, {"frequency_cm-1": 669, "symmetry": "A1 (∥ c)", "relative_intensity": 30, "raman_active": true, "kinetic_energy": "F 81%, Pd 19%", "motion": "stretches Pd–F"}]}, "ground_state": {"method": "r²SCAN", "program": "dft", "energy_above_hull_meV_per_atom": 0, "magnetic_order": "none"}, "notes_on_the_results": {"notes": ["The second strongest line, at 539 cm⁻¹, is 93% as strong as the strongest, so a small error could make them change places.", "The Born charges, as means over directions and each element's atoms, are 2.93 for Pd and −0.73 for F. A line's dipole needn't follow from the mean Born charges, since their principal values run from 2.24 to 3.66 for Pd and from −2.15 to −0.22 for F."]}, "run_times": {"this_property": ["r²SCAN DFPT Γ-point phonons, permittivity and Born charges with their ground state (10 atoms, 6×6×6 k-mesh, further k-points of its own for the field's response): 29 s on 16 vCPUs (AMD EPYC)."]}}